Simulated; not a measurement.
{"title": "A matched pair for the selective deposition of Mo: Mo(CO)₆, with Hacac as the inhibitor, on W(110) and on Si₃N₄", "precursor": "Mo(CO)₆ [hexacarbonylmolybdenum]", "inhibitor": "Hacac [acetylacetone (enol)]", "co-reactant": "H₂ [hydrogen]", "series": ["Selective deposition: each precursor, after Hacac [acetylacetone (enol)], on two surfaces. The first is bare W(110), and the second is amorphous Si₃N₄ with 4.3 NH₂ and 4.3 NH per nm²", "Selective deposition: Mo(CO)₆ [hexacarbonylmolybdenum], after each inhibitor, on two surfaces. The first is bare W(110), and the second is amorphous Si₃N₄ with 4.3 NH₂ and 4.3 NH per nm²"], "method": "Plane-wave PAW DFT, on periodic slabs. Learned potentials quenched any glass and proposed the poses and paths, and r²SCAN+rVV10 refined the lowest, so it gives the structures, bond lengths and charges. The other functionals' energies are single points on those structures, with hybrids only where the slab has a gap. A lower pose or path may exist, and only a few sorts of first reaction were searched. On a layer those were up to three sorts at what is left of the surface, and one attack on the inhibitor.", "known_errors": "Such calculations failed our test of whether they predict a measured selectivity. A kinetic rule, which we fixed beforehand, turned their energies into a call of growth on one surface, on the other, or with no selectivity. It was right for 22 of 50 published cases (44%), where always saying “no selectivity” is right for 25. Of the 25 selective cases it got 6 and had 3 backwards, and it called 9 of the other 25 selective. Where all the functionals agreed it was right for 19 of 38. On 24 further cases it got 11, as does that same guess. This tests the slabs, the energies and that rule together, and says nothing of any one energy's accuracy. The simpler comparisons of rates that are given here weren't tested themselves, and neither they nor the methods' agreement should be read as a forecast of whether or where a film grows. Each surface is one small, ideal patch, which is taken to stay as it is. A rate is that of the most reactive site that was found, however scarce, so a face with few such sites can seem as reactive as one with many. Steps, grain boundaries, dirt, later reactions, the precursor's decomposition in the gas and the growth of nuclei are left out, so a ratio of first steps' rates isn't a film's selectivity. This method's transition states missed our check against measurements: r²SCAN+rVV10 put 18 of 19, mostly of small molecules on silicon and metals, lower against the gas than experiments do, and was off by 0.38 eV on average (76% of their mean size, or 3.7 decades in a rate at 250 °C), and rev-vdW-DF2 by 0.30 eV (59%). A second check judged r²SCAN+rVV10's mean errors by pass marks that we fixed beforehand. Its measurements are mostly of small molecules, and its desorptions mostly of weakly bound ones, near 200 K. The 55 free-energy barriers to desorption from metals were 22% off, mostly too high, which passes, but is no better than guessing one value for all (rev-vdW-DF2 was 30% off, mostly too low, and misses). Without Au and Ag r²SCAN+rVV10's error is 32%, which would miss. The 31 on bare oxides and graphite were 18% off, which passes (rev-vdW-DF2 was 29% off, and misses). The 20 prefactors of desorption were 1.5 decades off, mostly too high, which only just passes, but is no better than guessing one value for all. The 16 free-energy barriers to a first reaction on metals were 26% off, mostly too low, which misses (rev-vdW-DF2 was 26% off, mostly too low, and misses). The 14 free-energy barriers to a layer's decomposition on metals were 51% off, mostly too high, which misses, and is no better than guessing one value for all (rev-vdW-DF2 was 50% off, and misses). The worst was four times too high, in a perfect layer that left its fragments no free site, and 3 more layers gave no value. The 10 chances that a precursor reacts at a collision were 4.2 decades off, too high in 8, which misses, and is no better than guessing one value for all (rev-vdW-DF2 was 4.0 decades off, too high in 8, and misses). About half of those references are our estimates from the dose that saturates a face, whereas the calculation is for its best site. The 12 chances that H₂ or CH₄ reacts at a collision with a metal were 1.6 decades off, too high in 12, which passes (rev-vdW-DF2 was 1.0 decades off, too high in 10, and passes). The 43 full layers' densities were 27% off, which misses. On metals the outcome was right for 42 of 43 molecules that react on heating, and 18 of 27 that leave whole, which misses. Another 5 of its slowest cases hadn't ended. No rate was checked for a precursor of Mo, Ru or Hf, on a native oxide, or for any precursor on a layer. The Si₃N₄ slab isn't in its lowest form. The values here count from the slab as it was prepared, unless they say otherwise.", "definitions": "Energies are electronic ones, in eV, with no zero-point term. A binding energy, a top and a reaction energy count from the surface and the molecule apart, and are negative where they lie lower. A reaction's top is its highest saddle, or what stands in for one, and its products may lie higher still. Its barrier is that top above the whole molecule's bound state, as it's given. No barrier was searched between that state and the gas or a path's start, so the desorption barrier is taken as the binding's size. A reaction's values are those of the site where its path was followed, and its product may lie lower at another. A table of the fastest reaction's rates takes each method's own fastest at each temperature. But on a layer each reaction's way in from the gas was followed too, and gives the top where it's the harder step. A layer's loss counts from the intact layer, with any co-reactant apart. It's that of one of the better-held molecules, so a weaker one may go sooner, and the last ones later. A method that has no value for it is given r²SCAN+rVV10's in the fates. Those and the uptakes are a freshly dosed layer's, before any co-reactant. A star marks what is bound to the surface, and ·H a molecule or ligand that has taken up a hydrogen.", "rates": {"about": "Rates are by transition-state theory, from each named method's energies on r²SCAN+rVV10's structures, with a value for each temperature. The spread is the range of the methods' logarithms. rev-vdW-DF2 and optB88-vdW are close kin, so their agreement shows little. Gases are ideal, with their translation, rigid rotation, symmetry number and spin. Calculated vibrations are r²SCAN+rVV10's harmonic ones, of the whole molecule and of the surface's light atoms that it engages. A small imaginary one counts as real, and any under 50 cm⁻¹ is raised to that. Estimated vibrations come from a rule of ours, which turns a gas's rigid motions into soft vibrations and is fitted to calculated ones, so their prefactors are only typical ones. On 919 calculated states, most of them outside that fit, it misses the free energy's thermal part by 12% on average (about 13-fold in a rate at 280 °C), and by far more with bulky ligands, so it's shifted to match a like calculated state where there is one. For a bulky precursor that is bonded or reacting on an insulator's layer, that shift instead comes from fits of ours to how tightly its structure is held, made on about 4,000 calculated states. With each face left out in turn, they miss those states' thermal part by 5% on average (about threefold in a rate at 250 °C). They're less sure in the most crowded states, and at a top that is no saddle. On a conductor's layer the same fits are used, and are less sure, since they were made on insulators. They're corrected there by half of their mean miss on the clean face, for that precursor or else for others. Every site is taken to cover 0.2 nm², to match the calculated one, to ignore its neighbours and to trap each molecule that strikes it while it's empty. Desorption follows from that by detailed balance. “At once” marks a constant over kT/h, about 10¹³ s⁻¹, where this theory fails and no spread is given. A reaction's rate is how fast an unreacted site is converted for good, if that were its only reaction. A product can fall back until its by-product leaves, or until a further step uses it up, which is assumed to take a second. Only the time that a site spends unreacted is counted, so a rate can exceed that step's. A layer's group that leaves as a molecule counts as lost only once it's in the gas. An H atom that splits off an arriving molecule on a metal is assumed not to return. The rate includes the wait for a molecule, so it can't exceed the collisions, and methods that all reach that limit may still differ on the barrier. Tunnelling, other conformers and a weakly bound molecule's free gliding are left out, so the spread isn't the whole error. These are single steps on an ideal face, and not rates of growth.", "celsius": [150, 250, 350], "pressures_Pa": {"precursor": 10, "inhibitor": 100, "co-reactant": 100}}, "surfaces": {"W(110)": {"is": "bare W(110)", "work_function_eV": {"r²SCAN+rVV10": 4.99}}, "Si₃N₄": {"is": "amorphous Si₃N₄ with 4.3 NH₂ and 4.3 NH per nm²", "note": "This is one patch of 1.2 nm² of one glass, whose sites differ from each other and from other patches'. Its top has tetrahedra that share an edge, which may be unusually reactive.", "slab's_band_edges_from_the_vacuum_eV": {"r²SCAN+rVV10": {"highest_filled": -4.53, "lowest_empty": -0.76}, "HSE06-D3(BJ)": {"highest_filled": -5.15, "lowest_empty": -0.75}}}}, "precursor_on_the_clean_surfaces": {"W(110)": {"cell": "1.13 nm², 64 atoms before the gas, 3×3 k-points and 540 eV", "doubts": ["Some of these results are doubtful; see the notes after them."], "whole_molecule": {"held_by": "8 bonds between its C and the face's W, 4 bonds between its Mo and the face's W and 4 bonds between its O and the face's W", "shortest_distances_Å": {"its C to the face's W": 2.01, "its Mo to the face's W": 2.74, "its O to the face's W": 2.05}, "its_most_stretched_bond": "Mo–C, by 27%", "bader_charge_of_the_bound_molecule_e": -3.26, "binding_energy_eV": {"r²SCAN+rVV10": -5.52, "rev-vdW-DF2": -4.76, "optB88-vdW": -4.43, "spread": "1.09 eV (20%)"}, "vibrations": "calculated", "desorption": {"log10_prefactor_per_second_at_250_C": 19.9, "log10_rate_constant_per_second": {"r²SCAN+rVV10": [-46.4, -33.7, -25.1], "rev-vdW-DF2": [-37.3, -26.3, -18.9], "optB88-vdW": [-33.3, -23.1, -16.2], "spread": [13.1, 10.6, 8.9]}}}, "fastest_reaction_by_r²SCAN+rVV10_at_250_C": {"equation": "Mo(CO)₆ → Mo(CO)₅* + CO*", "doubts": ["Some of these results are doubtful; see the notes after them."], "sort": "scission of its Mo–CO bond", "lengths_at_its_top_Å": {"Mo–C, parting": 2.58}, "bader_charge_of_the_gas's_atoms_at_its_end_e": -3.26, "barrier_eV": "Its top lies below the bound state that is given.", "top_eV": {"r²SCAN+rVV10": -5.6, "rev-vdW-DF2": -4.84, "optB88-vdW": -4.5, "spread": "1.10 eV (20%)"}, "reaction_energy_eV": {"r²SCAN+rVV10": -6.22, "rev-vdW-DF2": -5.41, "optB88-vdW": -5.06, "spread": "1.16 eV (19%)"}, "vibrations": "calculated and estimated", "notes_on_the_results": {"doubts": ["A constrained structure stands in for its transition state, so its rate is rough.", "Its reaction energy is that of a lower form of the product, to which no way was calculated."]}}, "log10_rate_of_the_fastest_reaction_per_site_per_second": {"r²SCAN+rVV10": [4.1], "rev-vdW-DF2": [4.1, 4.1], "optB88-vdW": [4.1, 4.1]}, "notes_on_the_results": {"doubts": ["The bound molecule has a bond far longer than in the gas (Mo–C, by 27%), so it's only loosely called whole."]}}, "Si₃N₄": {"cell": "1.16 nm², 105 atoms before the gas, 1×1 k-points and 540 eV", "whole_molecule": {"held_by": "1 hydrogen bond between its O and the face's H", "shortest_distances_Å": {"its O to the face's H": 2.25}, "bader_charge_of_the_bound_molecule_e": -0.04, "binding_energy_eV": {"r²SCAN+rVV10": -0.55, "rev-vdW-DF2": -0.41, "optB88-vdW": -0.62, "HSE06-D3(BJ)": -0.67, "ωB97M-V": -0.6, "spread": "0.26 eV (47%)"}, "vibrations": "calculated", "desorption": {"log10_prefactor_per_second_at_250_C": 16.8, "log10_rate_constant_per_second": {"r²SCAN+rVV10": [11.6, 12.6, "at once"], "rev-vdW-DF2": ["at once", "at once", "at once"], "optB88-vdW": [10.7, 11.9, 12.7], "HSE06-D3(BJ)": [10.1, 11.4, 12.3], "ωB97M-V": [10.9, 12.1, 12.8]}}}, "fastest_reaction_by_r²SCAN+rVV10_at_250_C": {"equation": "Mo(CO)₆ → Mo(CO)₅* + CO", "sort": "loss of its CO to the gas", "lengths_at_its_top_Å": {"Mo–C, parting": 2.66, "Mo–N, forming": 2.89}, "barrier_eV": {"r²SCAN+rVV10": 1.09, "rev-vdW-DF2": 1.07, "optB88-vdW": 1.05, "HSE06-D3(BJ)": 1.16, "ωB97M-V": 1.17, "spread": "0.12 eV (11%)"}, "top_eV": {"r²SCAN+rVV10": 0.54, "rev-vdW-DF2": 0.66, "optB88-vdW": 0.43, "HSE06-D3(BJ)": 0.49, "ωB97M-V": 0.57, "spread": "0.23 eV (43%)"}, "reaction_energy_with_the_by_product_in_the_gas_eV": {"r²SCAN+rVV10": -0.04, "rev-vdW-DF2": 0.04, "optB88-vdW": -0.15, "HSE06-D3(BJ)": -0.2, "ωB97M-V": -0.19, "spread": "0.24 eV"}, "desorption_barrier_of_the_by_product_eV": {"r²SCAN+rVV10": 0.32, "rev-vdW-DF2": 0.29, "optB88-vdW": 0.37, "HSE06-D3(BJ)": 0.35, "ωB97M-V": 0.32, "spread": "0.08 eV (25%)"}, "vibrations": "calculated", "log10_prefactor_per_second_at_250_C": 12.6}, "log10_rate_of_the_fastest_reaction_per_site_per_second": {"r²SCAN+rVV10": [-7.6, -6.2, -5.2], "rev-vdW-DF2": [-9.0, -7.4, -6.2], "optB88-vdW": [-6.2, -5.1, -4.3], "HSE06-D3(BJ)": [-6.9, -5.7, -4.8], "ωB97M-V": [-7.9, -6.4, -5.4], "spread": [2.8, 2.3, 1.9]}, "other_reactions": [{"equation": "Mo(CO)₆ → MoC₆O₆(NH₂)*, with what it took from the face in brackets", "doubts": ["Some of these results are doubtful; see the notes after them."], "r²SCAN+rVV10": {"top_eV": 1.0, "reaction_energy_eV": -0.6}, "notes_on_the_results": {"doubts": ["Its reaction energy is that of a lower form of the product, to which no way was calculated."]}}]}}, "inhibitor_on_the_clean_surfaces": {"W(110)": {"cell": "1.13 nm², 64 atoms before the gas, 3×3 k-points and 540 eV", "whole_molecule": {"held_by": "2 bonds between its O and the face's W and 6 bonds between its C and the face's W", "shortest_distances_Å": {"its O to the face's W": 2.01, "its C to the face's W": 2.2}, "its_most_stretched_bond": "C–O, by 11%", "bader_charge_of_the_bound_molecule_e": -1.36, "binding_energy_eV": {"r²SCAN+rVV10": -3.12, "rev-vdW-DF2": -2.61, "optB88-vdW": -2.42, "spread": "0.70 eV (22%)"}, "vibrations": "calculated", "desorption": {"log10_prefactor_per_second_at_250_C": 20.7, "log10_rate_constant_per_second": {"r²SCAN+rVV10": [-16.9, -9.7, -4.8], "rev-vdW-DF2": [-10.7, -4.7, -0.6], "optB88-vdW": [-8.5, -2.9, 0.9], "spread": [8.4, 6.8, 5.7]}}}, "fastest_reaction_by_r²SCAN+rVV10_at_250_C": {"equation": "Hacac → C₅H₇O₂* + H*, by C–H scission", "doubts": ["Some of these results are doubtful; see the notes after them."], "sort": "scission of one of its C–H bonds", "lengths_at_its_top_Å": {"C–H, parting": 1.46}, "bader_charge_of_the_gas's_atoms_at_its_end_e": -1.91, "barrier_eV": {"r²SCAN+rVV10": 0.19, "rev-vdW-DF2": 0.18, "optB88-vdW": 0.21, "spread": "0.03 eV (16%)"}, "vibrations": "calculated", "log10_prefactor_per_second_at_250_C": 13.2, "notes_on_the_results": {"doubts": ["Its reaction energy is that of a lower form of the product, to which no way was calculated."]}}, "log10_rate_of_the_fastest_reaction_per_site_per_second": {"r²SCAN+rVV10": [5.4, 5.4], "rev-vdW-DF2": [5.4, 5.4], "optB88-vdW": [5.4, 5.4]}, "other_reactions": [{"equation": "Hacac → acac* + H*, by O–H scission"}]}, "Si₃N₄": {"cell": "1.16 nm², 105 atoms before the gas, 1×1 k-points and 540 eV", "whole_molecule": {"held_by": "2 hydrogen bonds between its O and the face's H", "shortest_distances_Å": {"its O to the face's H": 2.11}, "bader_charge_of_the_bound_molecule_e": 0.0, "binding_energy_eV": {"r²SCAN+rVV10": -0.72, "rev-vdW-DF2": -0.67, "optB88-vdW": -0.85, "HSE06-D3(BJ)": -0.76, "ωB97M-V": -0.76, "spread": "0.18 eV (25%)"}, "vibrations": "calculated", "desorption": {"log10_prefactor_per_second_at_250_C": 17.4, "log10_rate_constant_per_second": {"r²SCAN+rVV10": [10.2, 11.6, 12.5], "rev-vdW-DF2": [10.8, 12.0, 12.9], "optB88-vdW": [8.6, 10.3, 11.4], "HSE06-D3(BJ)": [9.7, 11.2], "ωB97M-V": [9.6, 11.1, 12.1]}}}, "fastest_reaction_by_r²SCAN+rVV10_at_250_C": {"equation": "NH₂* + Hacac → acac* + NH₃ (one of its paths)", "doubts": ["Its top is the highest structure on the lowest way through all that DFT's search calculated, and may be no true saddle.", "Some of these results are doubtful; see the notes after them."], "sort": "condensation of its O–H with the face's N–H group", "lengths_at_its_top_Å": {"O–H, parting": 1.83, "H–N, forming": 1.02, "Si–O, forming": 1.73}, "barrier_eV": {"r²SCAN+rVV10": 1.0, "rev-vdW-DF2": 1.08, "optB88-vdW": 1.03, "HSE06-D3(BJ)": 1.06, "ωB97M-V": 0.92, "spread": "0.16 eV (16%)"}, "reaction_energy_with_the_by_product_in_the_gas_eV": {"r²SCAN+rVV10": -0.43, "rev-vdW-DF2": -0.37, "optB88-vdW": -0.56, "HSE06-D3(BJ)": -0.5, "ωB97M-V": -0.58, "spread": "0.21 eV (49%)"}, "vibrations": "calculated", "log10_prefactor_per_second_at_250_C": 11.9, "notes_on_the_results": {"doubts": ["An approximate top stands in for its transition state, so its rate is rough."]}}, "log10_rate_of_the_fastest_reaction_per_site_per_second": {"r²SCAN+rVV10": [-5.2, -4.3, -3.7], "rev-vdW-DF2": [-6.7, -5.5, -4.7], "optB88-vdW": [-4.1, -2.9], "HSE06-D3(BJ)": [-5.5, -4.5, -3.8], "ωB97M-V": [-3.7, -3.1, -2.6]}, "other_reactions": [{"equation": "Hacac → acac* + H*, by O–H scission, opening one of the face's Si–N bonds", "notes_on_the_results": {"doubts": ["At 250 °C its product mostly falls back."]}}, {"equation": "NH₂* + Hacac → acac* + NH₃ (one of its paths)", "r²SCAN+rVV10": {"reaction_energy_with_the_by_product_in_the_gas_eV": -0.04, "the_same_with_the_product_settled_to_a_lower_form_which_the_rates_do_not_use_eV": -0.2}}]}}, "inhibitor_layers": {"W(110)": {"form": "a layer of C₅H₇O₂ from Hacac, held by C–W and O–W bonds (Hacac → C₅H₇O₂* + ½ H₂)", "molecules_in_the_cell": 4, "molecules_per_nm2": 2.7, "height_Å": 4.1, "bonds_to_the_face": {"C–W": {"for_each_molecule": 4.0, "mean_Å": 2.34}, "O–W": {"for_each_molecule": 4.5, "mean_Å": 2.16}}, "share_of_the_face_hidden_from_above": 0.91, "widest_opening_from_above_Å": 1.3, "widest_opening_with_one_missing_Å": 5.1, "energy_of_adding_the_first_eV": {"r²SCAN+rVV10": -3.42, "rev-vdW-DF2": -3.03, "optB88-vdW": -3.04, "spread": "0.39 eV (11%)"}, "loss_by_H₂": {"equation": "C₅H₇O₂* + H₂ → Hacac + H*", "doubts": ["Some of these results are doubtful; see the notes after them."], "top_eV": {"r²SCAN+rVV10": 0.43, "rev-vdW-DF2": 0.52, "optB88-vdW": 0.63, "spread": "0.20 eV (47%)"}, "note": "In r²SCAN+rVV10 its top is crossed far faster than this, and the rate is set by the escape of what leaves.", "reaction_energy_with_the_by_product_adsorbed_eV": {"r²SCAN+rVV10": -0.29, "rev-vdW-DF2": -0.16, "optB88-vdW": -0.09, "spread": "0.20 eV (69%)"}, "reaction_energy_with_the_by_product_in_the_gas_eV": {"r²SCAN+rVV10": 2.28, "rev-vdW-DF2": 2.05, "optB88-vdW": 2.12, "spread": "0.23 eV (10%)"}, "vibrations": "calculated", "log10_rate_per_molecule_per_second": {"r²SCAN+rVV10": [-22.6, -14.3, -8.9], "rev-vdW-DF2": [-17.8, -6.6], "optB88-vdW": [-17.8, -10.8, -7.1]}, "notes_on_the_results": {"doubts": ["Its path passes through a minimum at -1.24 eV in r²SCAN+rVV10, and its rate includes the wait there, with another state's vibrations standing in for that minimum's.", "The layer is crowded, in that its weakest molecule gains 0.5 eV less than a lone one in r²SCAN+rVV10. Any one molecule's loss can relieve that, so a fast loss may only thin the layer."]}}}, "Si₃N₄": {"form": "a layer of C₅H₇O₂ from Hacac, held by O–Si bonds, in place of some of the face's NH₂ (Hacac + NH₂* → C₅H₇O₂* + NH₃)", "molecules_in_the_cell": 4, "height_Å": 4.0, "bonds_to_the_face": {"O–Si": {"for_each_molecule": 1.0, "mean_Å": 1.68}}, "hydrogen_bonds": {"the face's N–H to its O": {"for_each_molecule": 1.0, "mean_Å": 2.02}}, "share_of_the_face_hidden_from_above": 0.93, "widest_opening_from_above_Å": 1.2, "widest_opening_with_one_missing_Å": 3.9, "face's_protons_left_in_the_cell": {"N–H": 7}, "energy_of_adding_the_first_eV": {"r²SCAN+rVV10": -0.43, "rev-vdW-DF2": -0.37, "optB88-vdW": -0.56, "HSE06-D3(BJ)": -0.5, "ωB97M-V": -0.58, "spread": "0.21 eV (49%)"}, "notes_on_the_results": {"doubts": ["By r²SCAN+rVV10 this form wouldn't be taken up in 100 s at 100 Pa and then stay for a second, between 100 and 300 °C, so the layer may not form."]}}}, "precursor_on_a_full_layer": {"W(110)": {"cell": "1.48 nm², with 140 atoms in the slab and its layer, 2×2 k-points and a cutoff of 540 eV", "whole_molecule": {"held_by": "no bond or hydrogen bond, going by distances", "shortest_distances_Å": {"its O to an inhibitor's H": 2.67}, "height_of_its_Mo_above_the_undisturbed_layer's_highest_heavy_atom_Å": 3.6, "bader_charge_of_the_bound_molecule_e": -0.02, "binding_energy_eV": {"r²SCAN+rVV10": -0.43, "rev-vdW-DF2": -0.32, "optB88-vdW": -0.5, "spread": "0.18 eV (42%)"}, "vibrations": "estimated", "desorption": {"log10_rate_constant_per_second": {"r²SCAN+rVV10": [12.6, "at once", "at once"], "rev-vdW-DF2": ["at once", "at once", "at once"], "optB88-vdW": [11.8, 12.7, "at once"]}}}, "fastest_reaction_by_r²SCAN+rVV10_at_250_C": {"doubts": ["Some of these results are doubtful; see the notes after them."], "sort": "scission of its Mo–CO bond", "vibrations": "estimated", "log10_prefactor_per_second_at_250_C": 9.4, "notes_on_the_results": {"doubts": ["A constrained structure stands in for its transition state, so its rate is rough.", "Its top is a structure with the whole precursor held where its way in between the inhibitors was hardest in the learned potential. That top, and so the barrier, are those of getting in between the inhibitors, and not of the change in bonds.", "The search moved inhibitors by up to 1.8 Å across the face, and the energies include that. No barrier to those moves was calculated, so the layer may block more than this shows.", "Other bonds changed too, or an inhibitor was pushed up, and the energies include that."]}}, "log10_rate_of_the_fastest_reaction_per_site_per_second": {"r²SCAN+rVV10": [-16.7, -14.2], "rev-vdW-DF2": [-21.4, -17.5, -14.7], "optB88-vdW": [-17.9, -14.6, -12.3]}, "other_reactions": [{"equation": "[C₅H₇O₂]* + Mo(CO)₆ → [C₅H₇O₂]Mo(CO)₅* + CO, where the inhibitor's group is in square brackets", "doubts": ["Its by-product was started where a simple model of dispersion holds it well, so it may bind more strongly elsewhere on the surface."], "r²SCAN+rVV10": {"reaction_energy_with_the_by_product_in_the_gas_eV": 1.13}}]}, "Si₃N₄": "It isn't given here, since this layer isn't shown to stay at any of these temperatures, by any of the methods."}, "precursor_on_a_layer_with_one_molecule_missing": {"W(110)": {"cell": "1.48 nm², with 126 atoms in the slab and its layer, 2×2 k-points and a cutoff of 540 eV", "doubts": ["Some of these results are doubtful; see the notes after them."], "not_searched": ["No further reaction was searched, since in the learned potential the precursor reacts freely with the face itself."], "whole_molecule": {"held_by": "bonding of its C to the face's W, bonding of its O to the face's W and bonding of its Mo to the face's W", "shortest_distances_Å": {"its C to the face's W": 2.08}, "height_of_its_Mo_above_the_undisturbed_layer's_highest_heavy_atom_Å": -0.7, "bader_charge_of_the_bound_molecule_e": -3.71, "binding_energy_eV": {"r²SCAN+rVV10": -5.46, "rev-vdW-DF2": -4.81, "optB88-vdW": -4.48, "spread": "0.98 eV (18%)"}, "vibrations": "estimated", "desorption": {"log10_prefactor_per_second_at_250_C": 20.4, "log10_rate_constant_per_second": {"r²SCAN+rVV10": [-44.1, -31.7, -23.4], "rev-vdW-DF2": [-36.3, -25.4, -18.1], "optB88-vdW": [-32.4, -22.3, -15.5], "spread": [11.7, 9.4, 7.9]}}}, "fastest_reaction_by_r²SCAN+rVV10_at_250_C": {"equation": "Mo(CO)₆ → Mo(CO)₅* + CO*", "doubts": ["Some of these results are doubtful; see the notes after them."], "sort": "scission of its Mo–CO bond", "lengths_at_its_top_Å": {"Mo–C, parting": 2.72}, "barrier_eV": {"r²SCAN+rVV10": 0.5, "rev-vdW-DF2": 0.49, "optB88-vdW": 0.43, "spread": "0.07 eV (14%)"}, "top_eV": {"r²SCAN+rVV10": -4.96, "rev-vdW-DF2": -4.32, "optB88-vdW": -4.05, "spread": "0.91 eV (18%)"}, "reaction_energy_eV": {"r²SCAN+rVV10": -4.97, "rev-vdW-DF2": -4.32, "optB88-vdW": -4.07, "spread": "0.90 eV (18%)"}, "vibrations": "estimated", "log10_prefactor_per_second_at_250_C": 13.1, "notes_on_the_results": {"doubts": ["By r²SCAN+rVV10 at 250 °C its product mostly falls back, so its rate rests on the assumed further step, and would be higher if that is quicker, as when its parts move apart on the metal or one of them desorbs."]}}, "notes_on_the_results": {"doubts": ["It counts as whole here, but has taken so much charge from the surface that it has all but reacted."]}}, "Si₃N₄": "It isn't given here, since this layer isn't shown to stay at any of these temperatures, by any of the methods."}, "comparison": {"about": "These are calculated steps on ideal slabs, and no forecast of whether or where a film grows, even where the methods agree. A rule that we built on such steps called 22 of 50 published cases of selective deposition rightly (44%), where always saying “no selectivity” gets 25. What follows comes from the same states as the rates above. The precursor's uptake is how often an empty site gains it for at least a second. Where the bound molecule stays that long, every collision is assumed to count, less any that a calculated saddle before that state turns back. Otherwise it's the collisions times the chance of its likeliest reaction that leaves its central atom there. It has a range where a product can fall back or carry that atom off, or where the whole molecule, if it ignored its neighbours, would fill most sites but leaves within a second, as the further step that uses that state up takes a second or no time. Where r²SCAN+rVV10 has a by-product leave within that second, its calculated exit is the further step, and gives no range. By our own criterion the inhibitor stays where a lone molecule takes the layer's form within 100 s at 100 Pa, and then can't return to the gas within a second. A form that loses an H to a metal, or an acidic one to a bare metallic nitride's N or a metal's adsorbed O (whose hop to the metal is assumed), stays instead unless it's over 0.2 eV uphill in free energy, with that H adsorbed or gone as H₂ at 0.1 Pa, and always where we lack the H's energy. The layer is then taken to be complete, unless heat removes one of its molecules, or takes one over the top of a scission on a metal (other than a β hydrogen's), within a second, which may only thin it, and the precursor then has no rate. Nor has it where a form that wouldn't last crosses such a top, or loses one of two fragments other than H, sooner than it returns to the gas. Otherwise, where no form stays the surface is taken to be clean, though a few molecules may still break there, and where only another form does, whose layer wasn't calculated, the precursor has no rate. A layer is full by our own cut-off on what a further molecule gains, and a missing molecule's site is as it was before the inhibitor came. Further bonds, cross-links and reactions of a molecule's leftover ligands are left out, and only a few sorts of loss were searched. A form that has given off a by-product is assumed not to return, though on a hydroxylated oxide it might, by taking a neighbouring OH's proton.", "the_inhibitor's_fate": {"W(110)": {"note": "These leave out its decomposition, which has no calculated rate.", "r²SCAN+rVV10": ["stays unless it decomposes", "stays unless it decomposes", "stays unless it decomposes"], "rev-vdW-DF2": ["stays unless it decomposes", "stays unless it decomposes", "stays unless it decomposes"], "optB88-vdW": ["stays unless it decomposes", "stays unless it decomposes", "stays unless it decomposes"]}, "Si₃N₄": {"r²SCAN+rVV10": ["reacts too slowly to stay", "reacts too slowly to stay", "reacts too slowly to stay"], "rev-vdW-DF2": ["reacts too slowly to stay", "reacts too slowly to stay", "reacts too slowly to stay"], "optB88-vdW": ["reacts too slowly to stay", "reacts too slowly to stay", "reacts too slowly to stay"], "HSE06-D3(BJ)": ["reacts too slowly to stay", "reacts too slowly to stay", "reacts too slowly to stay"], "ωB97M-V": ["reacts too slowly to stay", "reacts too slowly to stay", "reacts too slowly to stay"]}}, "log10_of_the_precursor's_uptake_on_W(110)_over_that_on_Si₃N₄": {"without the inhibitor": {"r²SCAN+rVV10": [11.8, 10.3, 9.3], "rev-vdW-DF2": [13.2, 11.5, 10.3], "optB88-vdW": [10.4, 9.2, 8.4], "spread": [2.8, 2.3, 1.9]}}, "at_250_C": {"the inhibitor": "By r²SCAN+rVV10, on W(110) the inhibitor stays unless it decomposes, and on Si₃N₄ it reacts too slowly to stay. On W(110) the layer's form comes from scission of its O–H bond, but a lone molecule mostly reacts by scission of one of its C–H bonds, from which no way to that form was calculated. On W(110) no rate is given for the layer's loss by heat. On Si₃N₄ the inhibitor would react in about 10^4.3 s, so a longer dose or a slightly lower barrier would leave some of it. On Si₃N₄ the inhibitor's own barrier is rough, as its top is no saddle.", "without the inhibitor": "By r²SCAN+rVV10, on W(110) the precursor binds by 5.5 eV and stays, and is assumed to be taken up at every collision, which is an upper limit, as any barrier on its way in is left out. On W(110) its bound state already has a bond far longer than in the gas, and so is partly reacted. On Si₃N₄ the precursor is taken up by reacting (Mo(CO)₆ → Mo(CO)₅* + CO), at about 10^-6 s⁻¹. Its calculated uptake is at least tenfold faster on W(110) by all 3 methods."}}, "run_times": {"about": "Measured hours of all the calculations that this pair draws on, most of which other records share. A card is a GPU.", "programs": ["dft", "dft", "PET-MAD-S 1.6.0", "simple-dftd3 1.7"], "r²SCAN+rVV10": {"core_hours": 946.85, "card_hours": 0.22}, "rev-vdW-DF2": {"core_hours": 118.64}, "optB88-vdW": {"core_hours": 133.77}, "HSE06-D3(BJ)": {"core_hours": 1.15, "card_hours": 0.14}, "ωB97M-V": {"core_hours": 2.91, "card_hours": 0.24}, "searches, and other runs": {"core_hours": 412.77, "card_hours": 0.24}}}